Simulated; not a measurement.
{"formula": "Ir2NbGa", "space_group": "P4/mmm", "property": "electric field gradients and quadrupole couplings", "method": {"name": "r²SCAN", "program": "dft", "known_error": "These runs use's own PAW data, which differ from the ground state's."}, "notes": ["The gradients are for atoms at rest. Vzz is the tensor's principal value of largest size. A coupling is the size of eQVzz/h, for the isotope's tabulated quadrupole moment Q (Stone, IAEA, INDC(NDS)-0833, 2021).", "Spin–orbit coupling is left out, which can move the gradients at and beside Ir. In our tests it moved some heavy elements' by next to nothing, and Bi's in Bi₂Se₃ by over half."], "caution": "Some of these results are doubtful; see the notes after them.", "structure": {"cell": {"a": 2.896, "c": 7.062}, "sites": [["Ir", "2g", 0, 0, 0.2706], ["Nb", "1c", 0.5, 0.5, 0], ["Ga", "1d", 0.5, 0.5, 0.5]], "relaxed_in": "r²SCAN", "starting_structure": "a calculated one from the Alexandria database"}, "values": {"sites": {"Ir": {"Vzz_1e21_V_per_m2": 4.64, "asymmetry": 0.0, "Vzz_axis": "along c", "isotope": "191Ir", "quadrupole_coupling_size_MHz": 91.6, "highest_NQR_line_MHz": 45.8}, "Nb": {"Vzz_1e21_V_per_m2": -0.27, "asymmetry": 0.0, "isotope": "93Nb", "quadrupole_coupling_size_MHz": 2.12, "highest_NQR_line_MHz": 0.353}, "Ga": {"Vzz_1e21_V_per_m2": -1.93, "asymmetry": 0.0, "isotope": "69Ga", "quadrupole_coupling_size_MHz": 7.96, "highest_NQR_line_MHz": 3.98}}}, "ground_state": {"method": "r²SCAN", "program": "dft", "energy_above_hull_meV_per_atom": 23, "magnetic_order": "none"}, "notes_on_the_results": {"notes": ["By Löwdin's projections in the DFT code, Ir's d orbitals hold 8.02 electrons, and dxy + dx²−y² − (dxz + dyz)/2 − dz² is −0.05, with z along the axis of Vzz. These counts move charge from anions to cations, so they compare only between sites with like neighbours, and to about 0.03 electron. A positive imbalance makes Vzz more positive, but uneven p orbitals, which aren't counted, often outweigh it.", "The gradient at Ir is less sure than the known error says.", "At Nb and Ga, a coarser mesh of k-points may change the gradient by up to a quarter, or by 0.04 × 10²¹ V/m² where it is small."]}, "run_times": {"this_property": ["r²SCAN single point with electric field gradients (4 atoms, 16,038 k-points): 73 s on 4 vCPUs (Intel Xeon).", "r²SCAN single point with electric field gradients on a coarser k-mesh as a check (4 atoms, 6,272 k-points): 36 s on 4 vCPUs (Intel Xeon).", "r²SCAN single point (4 atoms, 3,468 k-points): 32 s on 4 vCPUs (Intel Xeon).", "Together these used 9.4 vCPU-minutes."]}}